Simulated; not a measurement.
{"formula": "GaAlGe", "space_group": "F-43m", "property": "optical response and colour of a metal", "method": {"name": "r²SCAN", "program": "dft", "known_error": "In our tests on 21 metals, its reflectance near 633 nm missed the measured one by 4 percentage points in the median, but by 19 to 28 in copper, TiN and AuAl₂, and in an earlier test by 38 in VN."}, "notes": ["The spectrum is that of independent particles, without local fields or spin–orbit coupling. The free electrons' damping isn't calculated, but taken as 0.1 eV. The transitions between bands are smeared by 0.1 eV, and their lifetimes, which would smooth peaks and dips, are left out.", "A reflectance is a flat surface's at normal incidence, and the colour is that of its mirror reflection in daylight. They and ε are means over polarisations. The film is free-standing and has that mean ε, and the sunlight is AM1.5G. The sphere is far smaller than the wavelength, and a value for a range is a mean over photon energy. The dip is the lowest clear local minimum from 390 to 750 nm, and its place is only rough.", "The lowest plasmon is taken as the first energy at which ε₁ rises through zero with an ε₂ under 2, or under 5 if that zero is sharp. The strongest peak of energy loss can lie far higher. Over 8 eV ε₁ often grazes zero, so the plasmon can be many eV wide, and another zero could have counted. Its energy hasn't been tested against measurement."], "values": {"unscreened_plasma_energy_of_free_electrons_eV": 3.62, "lowest_plasmon_eV": 14.76, "interband_onset_eV": null, "reflectance_percent": {"450 nm": 88, "550 nm": 89, "633 nm": 88, "650 nm": 87}, "permittivity_at_633_nm": {"ε1": -39, "ε2": 19}, "dip_in_reflectance": {"wavelength_nm": 700, "reflectance_percent": 85}, "interband_ε2": {"0.5 eV": 704, "0.75 eV": 168, "1 eV": 61, "1.25 eV": 35, "1.5 eV": 29, "2 eV": 17, "3 eV": 3.9, "5 eV": 5.3}, "plasmonic_quality_−ε1/ε2_at_633_nm": 2.1, "colour_CIELAB": {"L*": 96, "a*": -1, "b*": 1, "C*": 2}, "sunlight_absorbed_by_an_opaque_piece_percent": 12, "daylight_through_a_10_nm_film_percent": 17, "absorption_of_a_small_sphere_in_water_um2_per_um3": {"400 to 700 nm": 6.2, "700 to 1350 nm": 1.1}, "mean_interband_ε2_from_800_to_2500_nm": 135}, "structure": {"cell": {"a": 6.197}, "sites": [["Ga", "4a", 0, 0, 0], ["Al", "4c", 0.25, 0.25, 0.25], ["Ge", "4b", 0.5, 0.5, 0.5]], "relaxed_in": "r²SCAN", "starting_structure": "a calculated one from the Alexandria database"}, "ground_state": {"method": "r²SCAN", "program": "dft", "energy_above_hull_meV_per_atom": 152, "magnetic_order": "none"}, "notes_on_the_results": {"notes": ["The mean ε₁ first rises through zero at 0.11 eV, but with an ε₂ of 550 that is too damped to count as a plasmon. The lowest zero that is sharp, or has little loss, is the plasmon at 14.76 eV.", "Up to 8 eV, the mean ε₂ of the transitions between bands has local peaks of 991 at 0.4 eV and 14 at 3.8 eV. It is already over 1 at 0.3 eV, the lowest energy that is looked at, so no onset is given. A clear window, in which it stays under 1 just above the plasmon, is looked for only where the plasmon lies under 5 eV.", "Between 0.5 and 5 eV, a small sphere of it in water absorbs with its most prominent peak at 3.32 eV, where its cross-section for each volume is 98 μm² per μm³ and ε is −4.3 + 3.4i. The sphere's plasmon needs ε₁ near −3.5 and a small ε₂."]}, "run_times": {"this_property": ["r²SCAN single point with independent-particle optics (3 atoms, 8×8×8 k-mesh, 33 bands, k·p interpolation between the k-points): 25 s on 4 vCPUs (Intel Xeon)."]}}